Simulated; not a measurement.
{"formula": "Bi3AsTe3", "space_group": "P2_1/m", "property": "relaxed structure and formation energy", "method": {"name": "r²SCAN+rVV10", "program": "dft", "known_error": "On compounds with a large volume per atom in our tests, it missed measured formation enthalpies by 0.06 eV per atom and volumes by 1.7% on average. Its competing phases and elements may have used any of our builds. Put on one zero, their energies agreed within 0.13 meV per atom in nine of ten, but about one magnetic run in fifty ended in another state."}, "notes": ["The hull is built from a list of measured and predicted phases of these elements, in the same method. Most of those were relaxed by a learned potential and then loosely by DFT, which in a few left the potential's cell as it was.", "Without spin–orbit coupling, which lowers free atoms of Tl, Pb, Bi and Po, the cohesive energy is too high.", "A label such as Bi1 counts that element's sites, in the structure's order.", "The formation energy is relative to rhombohedral Bi, grey As and trigonal Te.", "Our list of phases has no other structure of this formula, so none was compared.", "Without spin–orbit coupling, the gap in r²SCAN+rVV10 of a compound of Pb, Bi or Po can be far wider than the real one, as it is in PbTe and Bi₂Te₃.", "With spin–orbit coupling a gap in r²SCAN+rVV10 is usually too narrow, so it needn't be nearer the real one than the gap without."], "caution": "Some of these results are doubtful; see the notes after them.", "values": {"formation_energy_eV_per_atom": -0.131, "energy_above_hull_meV_per_atom": 73, "cohesive_energy_eV_per_atom": 2.73, "band_gap_eV": 0.26, "gap_is_direct": false, "least_direct_gap_eV": 0.39, "density_g_per_cm3": 7.7, "volume_Å3_per_atom": 33.42, "magnetic_order": "none", "formation_energy_with_spin_orbit_eV_per_atom": -0.06, "band_gap_with_spin_orbit_eV": 0.0, "states_at_fermi_level_with_spin_orbit_per_eV_per_atom": 0.09, "dimensions_of_bonding": 3, "is_polar": false, "nearest_neighbours_Å": {"Bi–As": 2.87, "Bi–Te": 2.95}, "neighbours": {"Bi1": "3 As (2 at 2.87 and 1 at 3.13 Å) and 3 Te (1 at 3.01 and 2 at 3.33 Å) [BiAs₃Te₃ octahedron, uneven bonds, angles 81 to 98°]", "Bi2": "1 As at 2.99 Å and 5 Te (2 at 3.10 and 3 at 3.17 Å) [BiAsTe₅ octahedron, angles 86 to 92°]", "Bi3": "4 Te (1 at 2.95, 2 at 3.02 and 1 at 3.35 Å) and 2 As at 3.16 Å", "As": "6 Bi at 2.87 to 3.16 Å", "Te1": "4 Bi (1 at 3.01 and 3 at 3.17 Å)", "Te2": "3 Bi (1 at 2.95 and 2 at 3.10 Å)", "Te3": "5 Bi (2 at 3.02, 2 at 3.33 and 1 at 3.35 Å)"}, "lowest_mixture_of_other_formulas": [{"formula": "Bi2Te3", "space_group": "R-3m", "share_of_atoms": 0.714, "formation_energy_eV_per_atom": -0.268, "structure_is_from": "the Materials Project"}, {"formula": "BiAs", "space_group": "R3m", "share_of_atoms": 0.286, "formation_energy_eV_per_atom": -0.046, "structure_is_by_analogy": true}], "energy_above_that_mixture_meV_per_atom": 73}, "structure": {"cell": {"a": 8.811, "b": 4.335, "c": 12.25, "beta": 90.6}, "sites": [["Bi", "2e", 0.0887, 0.25, 0.372], ["Bi", "2e", 0.1245, 0.25, 0.8703], ["Bi", "2e", 0.6139, 0.25, 0.3596], ["As", "2e", 0.1251, 0.25, 0.6265], ["Te", "2e", 0.1377, 0.25, 0.1291], ["Te", "2e", 0.6235, 0.25, 0.1186], ["Te", "2e", 0.6249, 0.25, 0.6332]], "relaxed_in": "r²SCAN+rVV10", "before_relaxation": {"source": "a calculated one from the Alexandria database", "space_group": "P2_1/m", "cell": {"a": 8.931, "b": 4.385, "c": 12.763, "beta": 92.64}, "sites": [["Bi", "2e", 0.1204, 0.25, 0.3617], ["Bi", "2e", 0.1561, 0.25, 0.8651], ["Bi", "2e", 0.6434, 0.25, 0.3534], ["As", "2e", 0.1392, 0.25, 0.6364], ["Te", "2e", 0.1034, 0.25, 0.1319], ["Te", "2e", 0.5957, 0.25, 0.1201], ["Te", "2e", 0.6417, 0.25, 0.6133]]}}, "notes_on_the_results": {"notes": ["DFT reaches this structure both by itself and after a learned potential has taken the relaxation's first steps. No distortion of lower symmetry was looked for, except any that an order of spins or orbitals brings, so the crystal may be unstable against one.", "The values with spin–orbit coupling rest on a further run, with no atom moved. All the others leave it out. In our tests on four compounds of Pb, formation energies lay 0.12 eV per atom below measured enthalpies on average without the coupling, and 0.03 below with it. The states at the Fermi level that it has with the coupling are averaged over about 0.1 eV. The states at the Fermi level with the coupling are only rough, and may be far too few, since their tetrahedra aren't corrected for the bands' curvature.", "With a gap as narrow as this crystal's, r²SCAN+rVV10 can put the wrong valley lowest, as it does in Ge.", "Through its 3 As and 3 Te, Bi1 shares edges with 10 Bi, and corners with 6 Bi (Bi–As/Te–Bi 170 to 175°). Through its 1 As and 5 Te, Bi2 shares edges with 8 Bi, and corners with 2 Bi (Bi–As/Te–Bi 170 to 174°). Through its 2 As and 4 Te, Bi3 shares edges with 10 Bi, and corners with 4 Bi (Bi–As/Te–Bi 173 to 175°).", "The crystal's strongest bonds, judged by their lengths, formed layers before its relaxation, and now form a three-dimensional network. A bond that joins them, Bi–Te, has shortened from 3.46 to 3.17 Å.", "No moments survive from a start with parallel spins.", "The band gap is indirect, from a point near k = (0.47, 0.04, −0.31) to a point near k = (0.08, 0, −0.09). The least direct gap lies at a point near k = (0.09, 0, 0.34). Here k is in the reciprocal axes of the conventional cell.", "With spin–orbit coupling it has no gap, as the valence and conduction bands overlap by at least 0.12 eV."]}, "run_times": {"relaxation_and_ground_state": ["The learned potential PET-MAD, first guess at the structure, which DFT may not use (14 atoms): 14 s on 4 vCPUs (Intel Xeon).", "r²SCAN+rVV10 single point, 5 runs (14 atoms): from 12 s (30 k-points) to 49 s (24 k-points, spin-polarised) on 4 vCPUs, summing to 2.2 min.", "r²SCAN+rVV10 relaxation, 5 runs (14 atoms): from 21 s (24 k-points, 7 steps) to 2.9 min (84 k-points, 5 steps) on 4 vCPUs, summing to 7.5 min.", "r²SCAN+rVV10 relaxation (14 atoms, 48 k-points, 16 steps): 41 s on 16 vCPUs (Intel Xeon).", "r²SCAN+rVV10 single point with band energies, 4 runs (14 atoms, 48 k-points): from 31 s (bands at 45 k-points) to 57 s (bands at 95 k-points) on 4 vCPUs (Intel Xeon 6975P-C), summing to 2.8 min.", "r²SCAN+rVV10 single point with band energies (14 atoms, 48 k-points, bands at 97 k-points): 20 s on 16 vCPUs (AMD EPYC).", "r²SCAN+rVV10+SOC single point with band energies (14 atoms, 30 k-points, bands at 16 k-points): 56 s on 4 vCPUs (Intel Xeon 6975P-C).", "r²SCAN+rVV10+SOC single point with density of states (14 atoms, 48 k-points, 384-point k-mesh for the density of states): 79 s on 16 vCPUs (AMD EPYC).", "Together these used 92 vCPU-minutes."]}}